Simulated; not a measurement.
{"formula": "Sc2CrRh5B2", "space_group": "P4/mbm", "property": "altermagnetism and spin splitting", "method": {"name": "r²SCAN", "program": "dft", "known_error": "Its classing of a given order agreed with a second analysis for all 137 antiferromagnets in our tests, so it is as sure as the calculated order and structure."}, "notes": ["These values belong to the calculated collinear order, which may well not be the real one, and another order would have others.", "The remaining notes are on the crystal's structure and ground state.", "r²SCAN can give a metal moments that are too large, or that the real one lacks, and can choose the wrong order."], "caution": "The crystal's structure or ground state is in some doubt; see the notes after the results.", "structure": {"cell": {"a": 9.343, "c": 3.043}, "sites": [["Sc", "4g", 0.176, 0.676, 0], ["Cr", "2a", 0, 0, 0], ["Rh", "2c", 0, 0.5, 0.5], ["Rh", "8j", 0.0709, 0.22, 0.5], ["B", "4g", 0.3758, 0.8758, 0]], "relaxed_in": "r²SCAN", "starting_structure": "a measured one from the Crystallography Open Database"}, "values": {"is_altermagnet": false, "largest_spin_moment_within_a_sphere_μB": 3.09, "best_other_order_less_best_altermagnet_meV_per_magnetic_atom": -53}, "ground_state": {"method": "r²SCAN", "program": "dft", "energy_above_hull_meV_per_atom": 0, "magnetic_order": "antiferromagnetic"}, "notes_on_the_results": {"notes": ["In the calculated order, spins are opposed in all of the Cr–Cr pairs at 3.04 Å. The real crystal's pattern can be another.", "It isn't an altermagnet, since a translation takes one spin's atoms to the other's, which makes the two spins' bands the same at every k-point. Of the orders that were searched, the best altermagnet lies 53 meV per Cr higher. That compares the best order of each sort on the structure and k-points of the search's rougher runs, and so leaves out what each gains by relaxing.", "The remaining notes are on the crystal's structure and ground state.", "A non-collinear magnetic order, of which none was calculated, is likely to be lower."]}}